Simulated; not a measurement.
{"formula": "LaGa2", "space_group": "P6/mmm", "property": "pair of antisites", "of": {"defect": "Ga and La on each other's sites", "ends_as": "another defect, in which an exchanged atom lies far from the site that it was given", "charge": 0}, "method": {"name": "r²SCAN supercell, relaxed in a fixed cell", "program": "dft", "known_error": "It wasn't checked against measurement; in our tests larger cells changed it by up to 0.52 eV, and may change it by more where the two atoms aren't neighbours or leave their sites."}, "notes": ["Two nearby atoms of unlike elements, from among Ga and La, were exchanged in a supercell of 48 atoms that repeats every 11.4 Å, and all atoms were relaxed in the fixed cell."], "values": {"energy_to_exchange_two_nearby_atoms_eV": 4.51}, "structure": {"cell": {"a": 4.296, "c": 4.49}, "sites": [["La", "1a", 0, 0, 0], ["Ga", "2d", "1/3", "2/3", 0.5]], "relaxed_in": "r²SCAN", "starting_structure": "a measured one from the Crystallography Open Database"}, "ground_state": {"method": "r²SCAN", "program": "dft", "energy_above_hull_meV_per_atom": 0, "magnetic_order": "none"}, "notes_on_the_results": {"notes": ["The cheapest pair that stays exchanged is Ga–La (5.44 Å), whose exchange takes 4.51 eV.", "The exchanged La ends 1.3 Å from the site that it was given, so the energy is that of what the swap turns into, and not of a plain pair of antisites. The distances that shorten by 0.4 Å or more, to under 3.6 Å, are 3 Ga–La from 4.30 to 3.19 Å, 1 Ga–Ga from 3.35 to 2.48 Å, 2 Ga–Ga from 3.35 to 2.72 Å, 1 Ga–Ga from 4.49 to 2.77 Å, 2 Ga–Ga from 3.35 to 2.83 Å and 1 Ga–Ga from 5.13 to 3.53 Å. In all, 2 Ga and 1 La move by 1.1 to 2.1 Å.", "A learned potential (PET-OMat) gave DFT its first guess. It finds the crystal itself ready to distort, which may be its own error, so it didn't look for other minima, and one may be lower. Ga–La (3.35 Å) doesn't count, since on relaxing one of the two atoms goes back to its own site. But the exchange of Ga–La (3.35 Å) then leaves another defect, with an atom of Ga 1.3 Å from the nearest Ga site. That takes only about 2.9 eV, on the relaxation's k-points and with no further check, so the crystal may disorder more easily than its swap suggests."]}, "run_times": {"this_property": ["The learned potential PET-OMat, relaxations of a supercell with an antisite pair, 2 runs (48 atoms, 1 defect position): 19 to 33 s each on 16 vCPUs.", "r²SCAN relaxation in a fixed cell, 3 runs (48 atoms, 16 k-points): from 64 s (5 steps) to 2.9 min (17 steps) on 16 vCPUs (AMD EPYC), summing to 5.5 min.", "r²SCAN single point, 2 runs (3 atoms): 7 s (256 k-points) and 16 s (2,000 k-points) on 4 vCPUs (AMD EPYC).", "r²SCAN single point (48 atoms, 5×5×5 k-mesh): 4.4 min on 16 vCPUs (AMD EPYC).", "Together these used 2.9 vCPU-hours.", "Its runs, timed or not, include those on the perfect crystal."]}}